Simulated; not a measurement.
{"formula": "ScSeS", "space_group": "C2/m", "property": "electric field gradients and quadrupole couplings", "method": {"name": "r²SCAN", "program": "dft", "known_error": "In our tests on 74 crystals, 83 quadrupole couplings of various elements lay typically 10% from the measured ones, and within 25% four times in five, though small ones can be far off."}, "notes": ["The gradients are for atoms at rest. Vzz is the tensor's principal value of largest size. A coupling is the size of eQVzz/h, for the isotope's tabulated quadrupole moment Q (Stone, IAEA, INDC(NDS)-0833, 2021)."], "caution": "The crystal's structure or ground state is in some doubt; see the notes after the results.", "values": {"sites": {"Sc": {"Vzz_1e21_V_per_m2": 1.33, "asymmetry": 0.04, "Vzz_axis": "at 23° to its shortest bond (to S)", "isotope": "45Sc", "quadrupole_coupling_size_MHz": 7.08, "highest_NQR_line_MHz": 1.52}, "Se": {"Vzz_1e21_V_per_m2": 52.1, "asymmetry": 0.01}, "S": {"Vzz_1e21_V_per_m2": 1.36, "asymmetry": 0.6, "isotope": "33S", "quadrupole_coupling_size_MHz": 2.29, "highest_NQR_line_MHz": 1.21}}}, "structure": {"cell": {"a": 13.991, "b": 3.818, "c": 5.153, "beta": 98.12}, "sites": [["Sc", "4i", 0.1779, 0, 0.222], ["Se", "4i", 0.4622, 0, 0.7792], ["S", "4i", 0.1944, 0, 0.729]], "relaxed_in": "r²SCAN", "starting_structure": "a calculated one from the Alexandria database"}, "ground_state": {"method": "r²SCAN", "program": "dft", "energy_above_hull_meV_per_atom": 63, "magnetic_order": "none"}, "notes_on_the_results": {"notes": ["The remaining notes are on the crystal's structure and ground state.", "In r²SCAN, a gap as narrow as this crystal's is often half the real one, or less."]}, "run_times": {"this_property": ["r²SCAN single point with electric field gradients (6 atoms, 288 k-points): 14 s on 4 vCPUs (AMD EPYC)."]}}